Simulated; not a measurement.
{"formula": "Y2Au3Zn4Al", "space_group": "P-4m2", "property": "relaxed structure and formation energy", "method": {"name": "r²SCAN", "program": "our DFT code", "known_error": "On alloys and other crystals with few anions or none in our tests, it missed measured formation enthalpies by 0.05 eV per atom and volumes by 1.5% on average. Its competing phases and elements may have used any of our builds. Put on one zero, their energies agreed within 0.13 meV per atom in nine of ten, but about one magnetic run in fifty ended in another state."}, "notes": ["A learned potential took the relaxation's first steps, and DFT finished it. No distortion of lower symmetry was looked for, except any that an order of spins or orbitals brings, so the crystal may be unstable against one.", "The values with spin–orbit coupling rest on a further run, with no atom moved. All the others leave it out. In our tests on six compounds, our DFT code and VASP differed by 0.01 eV per atom on average in the coupling's effect on the formation energy.", "The hull is built from a list of measured and predicted phases of these elements, in the same method. Most of those were relaxed by a learned potential and then loosely by DFT, which in a few left the potential's cell as it was.", "In our tests the cohesive energies of 22 transition metals missed by 0.4 eV per atom on average, and a compound carries its elements' errors in proportion.", "The states at the Fermi level are averaged over about 0.1 eV.", "A label such as Au1 counts that element's sites, in the structure's order.", "The formation energy is relative to hcp Y (ferromagnetic in r²SCAN, unlike the real metal; the moments lower that metal by about 40 meV per Y atom), fcc Au, hcp Zn and fcc Al.", "Our list of phases has no other structure of this formula, so none was compared."], "structure": {"cell": {"a": 4.013, "c": 11.712}, "sites": [["Y", "2g", 0, 0.5, 0.2439], ["Au", "1a", 0, 0, 0], ["Au", "2g", 0, 0.5, 0.6459], ["Zn", "1c", 0.5, 0.5, 0.5], ["Zn", "1d", 0, 0, 0.5], ["Zn", "2g", 0, 0.5, 0.8609], ["Al", "1b", 0.5, 0.5, 0]], "relaxed_in": "r²SCAN", "before_relaxation": {"source": "a calculated one from the Alexandria database", "space_group": "P-4m2", "cell": {"a": 4.058, "c": 11.793}, "sites": [["Y", "2g", 0, 0.5, 0.2434], ["Au", "1a", 0, 0, 0], ["Au", "2g", 0, 0.5, 0.6462], ["Zn", "1c", 0.5, 0.5, 0.5], ["Zn", "1d", 0, 0, 0.5], ["Zn", "2g", 0, 0.5, 0.8613], ["Al", "1b", 0.5, 0.5, 0]]}}, "values": {"formation_energy_eV_per_atom": -0.566, "energy_above_hull_meV_per_atom": 42, "cohesive_energy_eV_per_atom": 3.36, "band_gap_eV": 0.0, "states_at_fermi_level_per_eV_per_atom": 0.45, "unenhanced_sommerfeld_coefficient_mJ_per_K2_per_mol_of_atoms": 1.06, "density_g_per_cm3": 9.31, "volume_Å3_per_atom": 18.86, "magnetic_order": "none", "formation_energy_with_spin_orbit_eV_per_atom": -0.587, "band_gap_with_spin_orbit_eV": 0.0, "states_at_fermi_level_with_spin_orbit_per_eV_per_atom": 0.45, "dimensions_of_bonding": 3, "is_polar": false, "nearest_neighbours_Å": {"Au–Zn": 2.52, "Zn–Al": 2.58, "Y–Zn": 3.09}, "neighbours": {"Y": "8 Zn (4 at 3.09 and 4 at 3.61 Å), 6 Au (4 at 3.12 and 2 at 3.49 Å) and 2 Al at 3.49 Å", "Au1": "4 Zn at 2.58 Å, 4 Al at 2.84 Å and 4 Y at 3.49 Å", "Au2": "5 Zn (1 at 2.52 and 4 at 2.64 Å) and 4 Y at 3.12 Å", "Zn1 and Zn2": "4 Au at 2.64 Å, 4 Zn at 2.84 Å and 4 Y at 3.61 Å", "Zn3": "3 Au (1 at 2.52 and 2 at 2.58 Å), 2 Al at 2.58 Å and 4 Y at 3.09 Å", "Al": "4 Zn at 2.58 Å, 4 Au at 2.84 Å and 4 Y at 3.49 Å"}, "lowest_mixture_of_other_formulas": [{"formula": "Y3Au4Zn7", "space_group": "C2/m", "share_of_atoms": 0.607, "formation_energy_eV_per_atom": -0.577, "structure_is_from": "Alexandria"}, {"formula": "YAu2Al2", "space_group": "P4/nmm", "share_of_atoms": 0.25, "formation_energy_eV_per_atom": -0.786, "structure_is_by_analogy": true}, {"formula": "YAu2Zn3", "space_group": "P6/mmm", "share_of_atoms": 0.08, "formation_energy_eV_per_atom": -0.538, "structure_is_from": "OQMD"}, {"formula": "Y2Zn17", "space_group": "R-3m", "share_of_atoms": 0.063, "formation_energy_eV_per_atom": -0.283, "structure_is_from": "the Materials Project"}], "energy_above_that_mixture_meV_per_atom": 42}, "notes_on_the_results": {"notes": ["No lower state came from starting with parallel or opposed spins."]}, "run_times": {"relaxation_and_ground_state": ["The learned potential PET-MAD, first guess at the structure, which DFT may not use (10 atoms): 11 s on 4 vCPUs (AMD EPYC).", "Our DFT code, r²SCAN single point, 9 runs (10 atoms): from 12 s (243 k-points, light settings) to 40 s (243 k-points, spin-polarised, light settings) on 4 vCPUs (AMD EPYC), summing to 3.1 min.", "Our DFT code, r²SCAN single point, 4 runs (20 atoms, spin-polarised, light settings): from 19 s (98 k-points) to 36 s (108 k-points) on 16 vCPUs (AMD EPYC), summing to 1.7 min.", "Our DFT code, r²SCAN relaxation (10 atoms, 196 k-points, 6 steps): 31 s on 4 vCPUs (AMD EPYC).", "Our DFT code, r²SCAN relaxation (10 atoms, 432 k-points, 5 steps): 17 s on 16 vCPUs (AMD EPYC).", "Our DFT code, r²SCAN single point with band energies (10 atoms, 256 k-points, bands at 115 k-points): 10 s on 16 vCPUs (AMD EPYC).", "Our DFT code, r²SCAN single point with density of states (10 atoms, 147 k-points, 1,176-point k-mesh for the density of states): 22 s on 4 vCPUs (AMD EPYC).", "Our DFT code, r²SCAN+SOC single point with density of states (10 atoms, 147 k-points, 1,176-point k-mesh for the density of states): 34 s on 16 vCPUs (AMD EPYC).", "Together these used 61 vCPU-minutes."]}}